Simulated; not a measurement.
{"formula": "MnRhTe", "space_group": "F-43m", "property": "magnetic moments under pressure", "method": {"name": "r²SCAN, from cells of slightly less and more volume with the shape and atoms relaxed, at 0 K", "program": "dft", "known_error": "In our tests of r²SCAN on three strongly magnetic metals, the net moment's fall with pressure was within 12% of the measured one in two of them, but three times too small in YFe₂, and in 29 crystals whose d ln m/d ln V was 1 or more, another meta-GGA found no magnetic order in half, and typically differed by a factor of two in the rest."}, "notes": ["r²SCAN can give V, Cr or Mn moments that are too large, or that the real metal lacks, and may then make it far too soft. In one test, on ten metals in which a third or more of the atoms were of those elements and had at least 1 μB, three bulk moduli were 24 to 43% below the measured ones, and the rest within 18%.", "The values leave out spin–orbit coupling.", "The remaining notes are on the crystal's structure and ground state.", "r²SCAN can give a metal moments that are too large, or that the real one lacks, and can choose the wrong order.", "r²SCAN's large moments on Mn made several metals' volumes over 5% too large in our tests."], "values": {"log_moment_slope_with_log_volume": 0.32, "hydrostatic_bulk_modulus_GPa": 114}, "structure": {"cell": {"a": 6.138}, "sites": [["Mn", "4a", 0, 0, 0], ["Rh", "4c", 0.25, 0.25, 0.25], ["Te", "4b", 0.5, 0.5, 0.5]], "relaxed_in": "r²SCAN", "starting_structure": "a calculated one from the Open Quantum Materials Database"}, "ground_state": {"method": "r²SCAN", "program": "dft", "energy_above_hull_meV_per_atom": 31, "magnetic_order": "ferromagnetic"}, "notes_on_the_results": {"notes": ["With 2% less and more volume (steps of 0.02 in ln V), and the shape and atoms relaxed, in the same magnetic order, the pressure changes by +2.41 and −2.14 GPa, which is a bulk modulus of 114 GPa.", "The integral of the spin density's size, which is 1.53 μB per atom, changes by −0.64% when squeezed and by +0.64% when stretched, so d ln m/d ln V is 0.32. The net moment changes by −0.016 and +0.021 μB per formula unit."]}, "run_times": {"this_property": ["r²SCAN relaxation in a fixed cell, 3 runs (3 atoms, 15×15×15 k-mesh, spin-polarised, 1 step): 8 to 9 s each on 16 vCPUs (AMD EPYC), summing to 25 s."]}}